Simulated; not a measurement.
{"formula": "Sn3SeS3", "space_group": "P2_1/m", "property": "band gap", "method": {"name": "HSE06, without phonons or spin–orbit coupling, but for the values that name the coupling", "program": "dft", "known_error": "In our tests on 27 semiconductors to which it gave under 1 eV, HSE06 missed the measured gap by 0.2 eV on average."}, "notes": ["The change that spin–orbit coupling makes to the gap is from HSE06 made self-consistent with it.", "Coordinates of k are in the reciprocal axes of the conventional cell."], "caution": "Some of these results are doubtful; see the notes after them.", "structure": {"cell": {"a": 9.142, "b": 3.786, "c": 10.773, "beta": 101.72}, "sites": [["Sn", "2e", 0.0626, 0.25, 0.139], ["Sn", "2e", 0.6537, 0.25, 0.6153], ["Sn", "2e", 0.6344, 0.25, 0.1332], ["Se", "2e", 0.7164, 0.25, 0.8657], ["S", "2e", 0.1806, 0.25, 0.7977], ["S", "2e", 0.1585, 0.25, 0.3907], ["S", "2e", 0.5499, 0.25, 0.3775]], "relaxed_in": "r²SCAN+rVV10", "starting_structure": "a calculated one from the Alexandria database"}, "values": {"band_gap_eV": 0.18, "gap_type": "direct", "valence_top_at": "zone-boundary point k = (0, 0, 0.5)", "conduction_bottom_at": "zone-boundary point k = (0, 0, 0.5)", "least_direct_gap_eV": 0.18, "band_gap_with_spin_orbit_eV": 0.18, "least_direct_gap_with_spin_orbit_eV": 0.18}, "ground_state": {"method": "r²SCAN+rVV10", "program": "dft", "energy_above_hull_meV_per_atom": 84, "band_gap_eV": 0.0, "band_gap_with_spin_orbit_eV": 0.0, "magnetic_order": "none"}, "notes_on_the_results": {"notes": ["The valence bands are as high at Γ, to within 0.01 eV.", "In so narrow a gap the coupling may have inverted the bands, which this calculation doesn't check.", "The remaining notes are on the crystal's structure and ground state.", "The crystal's relaxation moved far from the starting structure.", "The ground state's bands, in r²SCAN+rVV10, touch or overlap only slightly, and that functional can close a real gap."]}, "run_times": {"this_property": ["HSE06 single point with band energies, 8 runs (14 atoms): from 21 s (18 k-points, bands at 8 k-points) to 44 s (48 k-points, bands at 5 k-points) on 16 vCPUs (AMD EPYC), summing to 4.3 min.", "HSE06+SOC single point with band energies, 3 runs (14 atoms, 30 k-points): from 3.6 min (bands at 2 k-points) to 4.5 min (bands at 5 k-points) on 16 vCPUs (AMD EPYC), summing to 13 min.", "Together these used 4.5 vCPU-hours."]}}